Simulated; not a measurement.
{"formula": "VZn2", "space_group": "Cmcm", "property": "magnetocrystalline anisotropy and orbital moments", "method": {"name": "r²SCAN with spin–orbit coupling, in the projected form, by second variation, summed by tetrahedra", "program": "dft", "known_error": "On 20 ferromagnetic metals in our tests, given their measured structures and orders, it had the measured easy direction for 16 and the anisotropy constant within a factor of two for 10, but another order can reverse its sign. r²SCAN has no unique form for spins that can tilt. On 60 random magnets with small cells, in the DFT code but with smearing, older PAW data and coarser k-meshes, the spin–orbit part in its multicollinear form, which we trust less, differed from the projected form's by a median of 21%, and had the other sign for 6. In the projected form, second variation came within 10% of self-consistent runs for 56 of the 58 of those that had both."}, "notes": ["The anisotropy is for 0 K, and includes the dipolar energy. We haven't tested the orbital moments against measurements.", "The remaining notes are on the crystal's structure and ground state.", "r²SCAN can give a metal moments that are too large, or that the real one lacks, and can choose the wrong order.", "r²SCAN's large moments on V made several metals' volumes over 5% too large in our tests."], "caution": "The crystal's structure or ground state is in some doubt; see the notes after the results.", "structure": {"cell": {"a": 2.671, "b": 14.302, "c": 4.373}, "sites": [["V", "4c", 0, 0.0461, 0.25], ["Zn", "4c", 0, 0.3831, 0.25], ["Zn", "4c", 0, 0.7165, 0.25]], "relaxed_in": "r²SCAN", "starting_structure": "a calculated one from the Open Quantum Materials Database"}, "values": {"anisotropy_constant_MJ_per_m3": 0.0034, "anisotropy_energy_meV_per_magnetic_atom": 0.0009, "hard_axis": "[1 −0.01 0]", "direction_is_clear_of_the_k_point_error": false, "orbital_moments_μB": {"spins along c": {"V": -0.023}, "spins along [0.19 1 0]": {"V": -0.021}}}, "ground_state": {"method": "r²SCAN", "program": "dft", "energy_above_hull_meV_per_atom": 43, "magnetic_order": "antiferromagnetic"}, "notes_on_the_results": {"notes": ["In the calculated order, spins are opposed in all of the V–V pairs at 2.55 Å and in all at 2.67 Å. The real crystal's pattern can be another.", "Spin–orbit coupling is added to the collinear state by second variation. In r²SCAN the spin moments within atomic spheres are V ±1.53 μB.", "The easiest direction comes out as c. Spins along [0.19 1 0] cost 0.0009 meV per magnetic atom more, and along [1 −0.01 0], the hardest, 0.0502. The barrier between the first two is K = 0.0034 MJ/m³, to within about 0.0019 from the k-points and how they are summed. K is too near its error, so which direction is easier isn't settled. The order has less symmetry than the crystal, and this is for the domain whose spins are reversed by the shortest step along [1 −1 0] and kept by that along [110].", "In meV per magnetic atom, the energy along [0.19 1 0] less that along c is made of +0.0101 from spin–orbit coupling in second variation with smearing, +0.0005 from removing the smearing and −0.0097 from the dipolar fields between the atoms (without a sample's shape). Half the change in each element's spin–orbit energy is V +0.0052, Zn +0.0049. That splits what two elements cause together equally between them, and would add up to the first part if second order were exact.", "Orbital moments are means over a site's atoms, projected on orthogonalised (Löwdin) atomic orbitals, in second variation, and positive where parallel to the atom's spin.", "The dipolar part is summed over the spin density of the run without spin–orbit coupling. It leaves out each atom's field on itself, taking an atom to be all the points that lie nearest to it. With touching spheres as the atoms, it would be −0.0115 meV per magnetic atom, in place of −0.0097.", "In its projected form, r²SCAN sees the spin density only along the direction that is being tested, so a tilt of the spins away from that direction has no exchange field.", "The finest k-mesh has 2,016 points. The directions' energies are summed on it by tetrahedra, which have no smearing but converge more slowly with the k-mesh. The density, the spin and orbital moments and the elements' shares have a Gaussian smearing of 0.1 eV. The PAW data and the cutoff, of 429 eV, are the defaults of the DFT code.", "The remaining notes are on the crystal's structure and ground state.", "The crystal lies 43 meV per atom above another structure of this formula, one from Alexandria in space group I4/mmm."]}, "run_times": {"this_property": ["r²SCAN single point (12 atoms, 252 k-points, spin-polarised): 12 s on 8 vCPUs (Intel Xeon).", "NumPy and SciPy, dipolar sum over the spin density: 3 s on 8 vCPUs (Intel Xeon).", "r²SCAN single point with force-theorem magnetic anisotropy, continued from the converged state (12 atoms, 252 k-points, 2,016-point k-mesh for the non-self-consistent bands, spin-polarised): 3.7 min on 8 vCPUs (Intel Xeon).", "Together these used 31 vCPU-minutes."]}}